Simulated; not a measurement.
{"formula": "Mg2Cu2Ge", "space_group": "C2/c", "property": "optical response and colour of a metal", "method": {"name": "r²SCAN", "program": "dft", "known_error": "In our tests on 21 metals, its reflectance near 633 nm missed the measured one by 4 percentage points in the median, but by 19 to 28 in copper, TiN and AuAl₂, and in an earlier test by 38 in VN."}, "notes": ["The spectrum is that of independent particles, without local fields or spin–orbit coupling. The free electrons' damping isn't calculated, but taken as 0.1 eV. The transitions between bands are smeared by 0.1 eV, and their lifetimes, which would smooth peaks and dips, are left out.", "A reflectance is a flat surface's at normal incidence, and the colour is that of its mirror reflection in daylight. They and ε are means over polarisations. The film is free-standing and has that mean ε, and the sunlight is AM1.5G. The sphere is far smaller than the wavelength, and a value for a range is a mean over photon energy. The dip is the lowest clear local minimum from 390 to 750 nm, and its place is only rough.", "r²SCAN puts the filled d bands of Cu too high, so any transitions from them begin too low, in a true metal by some tenths of an eV.", "The lowest plasmon is taken as the first energy at which ε₁ rises through zero with an ε₂ under 2, or under 5 if that zero is sharp. The strongest peak of energy loss can lie far higher. Over 8 eV ε₁ often grazes zero, so the plasmon can be many eV wide, and another zero could have counted. Its energy hasn't been tested against measurement."], "values": {"unscreened_plasma_energy_of_free_electrons_eV": 4.96, "least_unscreened_plasma_energy_over_polarisations_eV": 3.9, "polarisation_of_plasmon_and_onset": "in the direction in which the crystal conducts best", "lowest_plasmon_eV": 13.82, "interband_onset_eV": null, "reflectance_percent": {"450 nm": 58, "550 nm": 57, "633 nm": 57, "650 nm": 58}, "permittivity_at_633_nm": {"ε1": -2.8, "ε2": 20}, "dip_in_reflectance": {"wavelength_nm": 610, "reflectance_percent": 57}, "interband_ε2": {"0.5 eV": 62, "0.75 eV": 52, "1 eV": 35, "1.25 eV": 30, "1.5 eV": 24, "2 eV": 20, "3 eV": 17, "5 eV": 5.1}, "plasmonic_quality_−ε1/ε2_at_633_nm": 0.14, "colour_CIELAB": {"L*": 80, "a*": 0, "b*": -1, "C*": 1}, "sunlight_absorbed_by_an_opaque_piece_percent": 36, "daylight_through_a_10_nm_film_percent": 21, "width_of_hyperbolic_range_eV": 0.0, "absorption_of_a_small_sphere_in_water_um2_per_um3": {"400 to 700 nm": 13, "700 to 1350 nm": 4.9}, "mean_interband_ε2_from_800_to_2500_nm": 39}, "structure": {"cell": {"a": 8.827, "b": 5.764, "c": 6.662, "beta": 110.29}, "sites": [["Mg", "8f", 0.1669, 0.0838, 0.1522], ["Cu", "8f", 0.1079, 0.3437, 0.4551], ["Ge", "4e", 0, 0.6996, 0.25]], "relaxed_in": "r²SCAN", "starting_structure": "a calculated one from the Alexandria database"}, "ground_state": {"method": "r²SCAN", "program": "dft", "energy_above_hull_meV_per_atom": 95, "magnetic_order": "none"}, "notes_on_the_results": {"notes": ["The free electrons' plasma energy is 4.96 eV (5.6 along b, 5.3 at 32° from c and 3.9 at 52° from a). The plasmon is given for light polarised in the direction in which the crystal conducts best. With the transitions between bands, the lowest plasmon lies at 13.82 eV, where that polarisation's ε₁ rises through zero and ε₂, with the free electrons' part, is 0.57.", "For light polarised in the direction in which the crystal conducts best, the ε₂ of the transitions between bands is already over 1 at 0.3 eV, the lowest energy that is looked at, so no onset is given. A clear window, in which it stays under 1 just above the plasmon, is looked for only where the plasmon lies under 5 eV.", "At 633 nm, by axis, ε is −9.3 + 19i along b, −2.6 + 20i at 55° from a and 3.5 + 20i at 35° from c. Depending on the polarisation, the reflectance runs from 51 to 64%, a contrast of 13 points.", "The absorption of a small sphere of it in water has no strong, clear peak between 0.5 and 5 eV, but rises to 101 μm² per μm³ by 5 eV. The sphere's plasmon needs ε₁ near −3.5 and a small ε₂.", "From 1.80 eV to 2.39 eV, ε₁ is negative for one polarisation and positive for another, and that is the widest of several such stretches. But to count as hyperbolic it has to be larger in size than ε₂ in both, and no such range is 0.05 eV wide. Within that stretch it comes nearest at 2.04 eV, where ε is −8.6 + 20i along b and 4.2 + 22i at 32° from a."]}, "run_times": {"this_property": ["r²SCAN single point with independent-particle optics (10 atoms, 384 k-points, 123 bands, k·p interpolation between the k-points): 55 s on 16 vCPUs (Intel Xeon)."]}}